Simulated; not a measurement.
{"formula": "BaSr5Au6", "space_group": "Cmmm", "property": "optical response and colour of a metal", "method": {"name": "r²SCAN", "program": "dft", "known_error": "In our tests on 21 metals, its reflectance near 633 nm missed the measured one by 4 percentage points in the median, but by 19 to 28 in copper, TiN and AuAl₂, and in an earlier test by 38 in VN."}, "notes": ["The spectrum is that of independent particles, without local fields or spin–orbit coupling. The free electrons' damping isn't calculated, but taken as 0.1 eV. The transitions between bands are smeared by 0.1 eV, and their lifetimes, which would smooth peaks and dips, are left out.", "A reflectance is a flat surface's at normal incidence, and the colour is that of its mirror reflection in daylight. They and ε are means over polarisations. The film is free-standing and has that mean ε, and the sunlight is AM1.5G. The sphere is far smaller than the wavelength, and a value for a range is a mean over photon energy. The dip is the lowest clear local minimum from 390 to 750 nm, and its place is only rough.", "r²SCAN puts the filled d bands of Au too high, so any transitions from them begin too low, in a true metal by some tenths of an eV.", "The lowest plasmon is taken as the first energy at which ε₁ rises through zero with an ε₂ under 2, or under 5 if that zero is sharp. The strongest peak of energy loss can lie far higher."], "structure": {"cell": {"a": 5.431, "b": 16.291, "c": 7.665}, "sites": [["Ba", "2a", 0, 0, 0], ["Sr", "2d", 0, 0, 0.5], ["Sr", "4i", 0, 0.3327, 0], ["Sr", "4j", 0, 0.3327, 0.5], ["Au", "4l", 0, 0.5, 0.2605], ["Au", "8n", 0, 0.1699, 0.2536]], "relaxed_in": "r²SCAN", "starting_structure": "a calculated one from the Alexandria database"}, "values": {"unscreened_plasma_energy_of_free_electrons_eV": 4.96, "least_unscreened_plasma_energy_over_polarisations_eV": 4.88, "polarisation_of_plasmon_and_onset": "none, as they are those of the mean ε", "lowest_plasmon_eV": 2.53, "interband_onset_eV": null, "width_of_clear_window_above_plasmon_eV": 0.0, "reflectance_percent": {"450 nm": 18, "550 nm": 45, "633 nm": 53, "650 nm": 55}, "permittivity_at_633_nm": {"ε1": -3.9, "ε2": 5.5}, "dip_in_reflectance": {"wavelength_nm": 470, "reflectance_percent": 15}, "interband_ε2": {"0.5 eV": 24, "0.75 eV": 8.4, "1 eV": 6.2, "1.25 eV": 5.6, "1.5 eV": 5.4, "2 eV": 5.1, "3 eV": 5.4, "5 eV": 5.0}, "plasmonic_quality_−ε1/ε2_at_633_nm": 0.72, "colour_CIELAB": {"L*": 72, "a*": 1, "b*": 36, "C*": 36}, "sunlight_absorbed_by_an_opaque_piece_percent": 39, "daylight_through_a_10_nm_film_percent": 64, "width_of_hyperbolic_range_eV": 0.0, "absorption_of_a_small_sphere_in_water_um2_per_um3": {"400 to 700 nm": 35, "700 to 1350 nm": 11}, "mean_interband_ε2_from_800_to_2500_nm": 7.8}, "ground_state": {"method": "r²SCAN", "program": "dft", "energy_above_hull_meV_per_atom": 58, "magnetic_order": "none"}, "notes_on_the_results": {"notes": ["The free electrons' plasma energy is 4.96 eV (4.9 along a, 4.9 along b and 5.1 along c). With the transitions between bands, the lowest plasmon lies at 2.53 eV, where the mean ε₁ rises through zero and ε₂, with the free electrons' part, is 2.7. With such a loss a zero counts only if its width is under a fifth of its energy, and this one's width is 0.45 eV. By axis, the lowest plasmons are: 2.53 eV along a, 2.53 eV along b and 2.52 eV along c.", "Up to 8 eV, the mean ε₂ of the transitions between bands has local peaks of 8.4 at 3.4 eV and 5.4 at 5.2 eV. It is already over 1 at 0.3 eV, the lowest energy that is looked at, so no onset is given. It is over 1 at the plasmon, so no clear window, in which it would stay under 1, opens there.", "Between 0.5 and 5 eV, a small sphere of it in water absorbs with its most prominent peak at 2.34 eV, where its cross-section for each volume is 57 μm² per μm³ and ε is −1.9 + 3.6i. The sphere's plasmon needs ε₁ near −3.5 and a small ε₂.", "From 7.55 eV to 7.66 eV, ε₁ is negative for one polarisation and positive for another, and that is the widest of several such stretches. But to count as hyperbolic it has to be larger in size than ε₂ in both, and no such range is 0.05 eV wide. Within that stretch it comes nearest at 7.61 eV, where ε is −0.06 + 3.6i along a, −0.07 + 3.7i along b and 0.07 + 3.6i along c."]}, "run_times": {"this_property": ["r²SCAN single point with independent-particle optics (12 atoms, 200 k-points, 100-point k-mesh for the optics, 213 bands, k·p interpolation between the k-points): 3.5 min on 4 vCPUs (Intel Xeon)."]}}